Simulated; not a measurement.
{"formula": "La2AlSb4", "space_group": "P-4m2", "property": "surface energy and work function", "of": {"face": "(1 0 0)", "terminations": ["LaAlSb2, with LaSb2 at 2.20 Å beneath it as cut", "LaSb2, with LaAlSb2 at 2.20 Å beneath it as cut"]}, "method": {"name": "r²SCAN+rVV10 on a slab", "program": "dft", "known_error": "In our r²SCAN tests, work functions were 0.2 eV too low on average and up to 0.7 (37 faces of 16 crystals), and five elements' mean surface energies within 21% of measurement; compounds' are untested."}, "notes": ["The surface stress is rough: in our test on one face of a metal, it went from 0.8 to 1.9 N/m with the mesh and the thickness.", "The cut breaks 12.8 La–Sb (3.33 to 3.34 Å), 4.3 Sb–Sb (3.10 Å), 2.1 Al–Sb (2.71 Å) and 2.1 La–Al (3.57 Å) bonds per nm², for the two new faces together.", "The slab's two sides differ, so its energy and stress are their means, and any pair of numbers is in the order of the terminations.", "The slab is bare and stoichiometric. A learned potential (PET-OMat) chose its cut and starting positions, from which r²SCAN+rVV10 relaxed it, with its middle held. A reconstruction may have been missed, and no other thickness was tried.", "The values leave out spin–orbit coupling."], "structure": {"cell": {"a": 4.389, "c": 10.658}, "sites": [["La", "2g", 0, 0.5, 0.2639], ["Al", "1a", 0, 0, 0], ["Sb", "1c", 0.5, 0.5, 0.5], ["Sb", "1d", 0, 0, 0.5], ["Sb", "2g", 0, 0.5, 0.8505]], "relaxed_in": "r²SCAN+rVV10", "starting_structure": "a calculated one from the Alexandria database", "slab": {"atoms": 28, "thickness_A": 17.6, "surface_cell": {"a": 4.39, "b": 10.66, "gamma": 90.0}}}, "values": {"mean_surface_energy_J_per_m2": 0.94, "work_function_eV": [4.31, 3.84], "mean_tensile_surface_stress_averaged_over_directions_N_per_m": 1.1, "outer_atoms_move_out_from_slab_middle_A": [{"La": -0.18, "Al": 0.11, "Sb": {"least": -0.02, "greatest": 0.16}}, {"La": -0.14, "Sb": 0.04}]}, "ground_state": {"method": "r²SCAN+rVV10", "program": "dft", "energy_above_hull_meV_per_atom": 31, "magnetic_order": "none"}, "notes_on_the_results": {"notes": ["Another cut of this face gives 0.93 J/m²."]}, "run_times": {"this_property": ["The learned potential PET-OMat, first guess at the structure, which DFT may not use (7 atoms): 28 s on 4 vCPUs (AMD EPYC).", "The learned potential PET-OMat, screening and relaxations of candidate slabs, 3 runs (at most 112 atoms): from 25 s (1 face) to 2.8 min (12 faces) on 16 vCPUs, summing to 4.1 min.", "r²SCAN+rVV10 relaxation in a fixed cell, 6 runs (cell with vacuum): from 47 s (28 atoms, 36 k-points, 4 steps) to 4.8 min (56 atoms, 18 k-points, 6 steps) on 16 vCPUs, summing to 17 min.", "r²SCAN+rVV10 single point, 12 runs: from 23 s (7 atoms, 1,170 k-points) to 3.6 min (56 atoms, 25 k-points, cell with vacuum) on 16 vCPUs, summing to 15 min.", "Together these used 9.6 vCPU-hours.", "These runs were for 6 cuts of its faces together."]}}